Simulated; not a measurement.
{"formula": "La2CuSe4", "space_group": "P2_1/m", "property": "relaxed structure and formation energy", "method": {"name": "r²SCAN+rVV10", "program": "dft"}, "notes": ["A learned potential took the relaxation's first steps, and DFT finished it. No distortion of lower symmetry was looked for, except any that an order of spins or orbitals brings, so the crystal may be unstable against one.", "The hull is built from a list of measured and predicted phases of these elements, in the same method. Most of those were relaxed by a learned potential and then loosely by DFT, which in a few left the potential's cell as it was.", "In our tests the cohesive energies of 22 transition metals missed by 0.4 eV per atom on average, and a compound carries its elements' errors in proportion.", "The states at the Fermi level are averaged over about 0.1 eV.", "A label such as La1 counts that element's sites, in the structure's order.", "The formation energy is relative to double hcp La, fcc Cu and trigonal Se."], "values": {"formation_energy_eV_per_atom": -1.753, "energy_above_hull_meV_per_atom": 8, "cohesive_energy_eV_per_atom": 5.1, "band_gap_eV": 0.0, "states_at_fermi_level_per_eV_per_atom": 0.08, "unenhanced_sommerfeld_coefficient_mJ_per_K2_per_mol_of_atoms": 0.18, "density_g_per_cm3": 6.35, "volume_Å3_per_atom": 24.55, "magnetic_order": "none", "dimensions_of_bonding": 3, "is_polar": false, "nearest_neighbours_Å": {"Cu–Se": 2.38, "La–Se": 2.99}, "neighbours": {"La1": "8 Se at 2.99 to 3.17 Å", "La2": "8 Se at 3.00 to 3.18 Å and 1 Cu at 3.30 Å", "Cu": "4 Se (1 at 2.38 and 3 at 2.39 Å) and 1 La at 3.30 Å [CuSe₄, with angles of 81, 111, 112 and 123°]", "Se1": "1 Cu at 2.38 Å and 4 La (1 at 3.00, 1 at 3.01 and 2 at 3.18 Å)", "Se2": "1 Cu at 2.39 Å and 4 La (1 at 2.99, 1 at 3.00 and 2 at 3.17 Å)", "Se3": "1 Cu at 2.39 Å and 4 La at 3.14 to 3.17 Å"}, "lowest_mixture_of_other_formulas": [{"formula": "La10Se19", "space_group": "P4_2/n", "share_of_atoms": 0.487, "formation_energy_eV_per_atom": -2.102, "structure_is_from": "the Materials Project"}, {"formula": "LaCuSe2", "space_group": "P2_1/c", "share_of_atoms": 0.471, "formation_energy_eV_per_atom": -1.548, "structure_is_from": "the Materials Project"}, {"formula": "Cu3Se2", "space_group": "P-42_1m", "share_of_atoms": 0.042, "formation_energy_eV_per_atom": -0.182, "structure_is_from": "the Materials Project"}], "energy_above_that_mixture_meV_per_atom": 8}, "structure": {"cell": {"a": 7.109, "b": 5.971, "c": 8.48, "beta": 107.3}, "sites": [["La", "2e", 0.2302, 0.25, 0.4306], ["La", "2e", 0.2404, 0.25, 0.9368], ["Cu", "2e", 0.7544, 0.25, 0.8126], ["Se", "2e", 0.9193, 0.25, 0.1017], ["Se", "2e", 0.9265, 0.25, 0.6101], ["Se", "4f", 0.4875, 0.5097, 0.7425]], "relaxed_in": "r²SCAN+rVV10", "before_relaxation": {"source": "a calculated one from the Alexandria database", "space_group": "P2_1/m", "cell": {"a": 7.193, "b": 5.986, "c": 8.54, "beta": 107.25}, "sites": [["La", "2e", 0.2307, 0.25, 0.4304], ["La", "2e", 0.2387, 0.25, 0.9366], ["Cu", "2e", 0.7581, 0.25, 0.8129], ["Se", "2e", 0.9216, 0.25, 0.103], ["Se", "2e", 0.9289, 0.25, 0.6095], ["Se", "4f", 0.488, 0.5092, 0.7429]]}}, "notes_on_the_results": {"notes": ["Through its 8 Se, La1 shares faces with 2 La, edges with 6 La and 3 Cu, and corners with 6 La and 2 Cu. Through its 8 Se, La2 shares faces with 2 La, edges with 6 La and 4 Cu, and corners with 6 La. Through its 4 Se, Cu shares edges with 7 La, and corners with 2 La.", "Another structure of this formula, one built by analogy with a form of La₂CuS₄, in space group P2_1/c, lies 6 meV per atom above the crystal.", "No lower state came from starting with parallel spins. The first, coarse run had moments, which died in the relaxation."], "on_the_method": {"known_error": "On compounds with a large volume per atom in our tests, it missed measured formation enthalpies by 0.06 eV per atom and volumes by 1.7% on average. Its competing phases and elements may have used any of our builds. Put on one zero, their energies agreed within 0.13 meV per atom in nine of ten, but about one magnetic run in fifty ended in another state."}}, "run_times": {"relaxation_and_ground_state": ["The learned potential PET-MAD, first guess at the structure, which DFT may not use (14 atoms): 12 s on 4 vCPUs (Intel Xeon).", "r²SCAN+rVV10 single point (14 atoms, 24 k-points, spin-polarised): 34 s on 4 vCPUs (AMD EPYC).", "r²SCAN+rVV10 single point, 4 runs (14 atoms): from 9 s (96 k-points, light settings) to 19 s (252 k-points) on 16 vCPUs (AMD EPYC), summing to 58 s.", "r²SCAN+rVV10 relaxation, 2 runs (14 atoms, 120 k-points, spin-polarised, 6 steps): 41 to 43 s each on 16 vCPUs (AMD EPYC).", "r²SCAN+rVV10 single point with band energies (14 atoms, 150 k-points, bands at 200 k-points): 28 s on 16 vCPUs (AMD EPYC).", "Together these used 48 vCPU-minutes."]}}